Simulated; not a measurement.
{"formula": "BeSe", "space_group": "F-43m", "property": "relaxed structure and ground state", "method": {"name": "rVV10", "program": "VASP 6.6.1", "in_general": "The crystal is relaxed with density functional theory in VASP, a plane-wave PAW code, using rVV10, a nonlocal van der Waals functional, with spin. DFT starts from a learned potential's guess (PET-MAD or PET-OMat) where that lies near the starting structure, and from the starting structure too where the guess goes far. A few collinear magnetic orders are tried wherever a moment survives, and the relaxation keeps the starting symmetry unless such an order lowers it. All this is at 0 K, for perfectly ordered crystals, without zero-point energy, spin–orbit coupling or a Hubbard U. VASP gives the energies, forces and stresses, and our own optimiser moves the atoms and the cell, with the stress corrected for the finite cutoff."}, "structure": {"cell": {"a": 5.207}, "sites": [["Be", "4a", 0, 0, 0], ["Se", "4c", 0.25, 0.25, 0.25]], "relaxed_in": "rVV10", "starting_structure": "a calculated one from the Materials Project", "before_relaxation": {"space_group": "F-43m", "cell": {"a": 5.168}, "sites": [["Be", "4a", 0, 0, 0], ["Se", "4c", 0.25, 0.25, 0.25]]}}, "values": {"volume_Å3_per_atom": 17.65, "density_g_per_cm3": 4.14, "formation_energy_eV_per_atom": -0.77, "band_gap_eV": 2.66, "least_direct_gap_eV": 3.98, "magnetic_order": "none"}, "notes_on_the_results": {"notes": ["Relaxed BeSe: space group F-43m, 2 atoms in the primitive cell, 17.65 Å³ per atom, 4.14 g/cm³", "Neighbours: Be has 4 Se at 2.25 Å [BeSe₄ tetrahedron]. Se has 4 Be at 2.25 Å. The shortest Be–Be distance is 3.68 Å.", "Formation energy: −0.770 eV per atom, from hcp Be (space group P6_3/mmc) and trigonal Se (space group P3_121).", "Magnetism: no moments survive from a start with parallel spins.", "Band gap (rVV10): 2.66 eV, indirect, from Γ to X. The least direct gap is 3.98 eV, at Γ."]}, "run_times": {"this_calculation": ["VASP, rVV10 single point, 2 runs (2 atoms): 7 s (5×5×5 k-mesh, spin-polarised, light settings) and 7 s (8×8×8 k-mesh) on 16 vCPUs.", "The learned potential PET-OMat, finite-difference Hessian to precondition DFT's relaxation (2 atoms): 9 s on 4 vCPUs (AMD EPYC).", "VASP, rVV10 relaxation (2 atoms, 5×5×5 k-mesh, 2 steps): 9 s on 16 vCPUs (AMD EPYC).", "VASP, rVV10 single point with band energies (2 atoms, 6×6×6 k-mesh, bands at 79 k-points): 16 s on 16 vCPUs (Intel Xeon).", "Together these used 11 vCPU-minutes."]}}